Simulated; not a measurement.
{"formula": "MgHfO3", "space_group": "Pnma", "property": "electric field gradients and quadrupole couplings", "method": {"name": "r²SCAN", "program": "dft", "known_error": "In our tests on 74 crystals, 83 quadrupole couplings of various elements lay typically 10% from the measured ones, and within 25% four times in five, though small ones can be far off."}, "notes": ["The gradients are for atoms at rest. Vzz is the tensor's principal value of largest size. A coupling is the size of eQVzz/h, for the isotope's tabulated quadrupole moment Q (Stone, IAEA, INDC(NDS)-0833, 2021). A site's number counts its element's sites in the structure's order.", "Spin–orbit coupling is left out, which can move the gradients at and beside Hf. In our tests it moved some heavy elements' by next to nothing, and Bi's in Bi₂Se₃ by over half.", "The remaining notes are on the crystal's structure and ground state.", "The gap in r²SCAN is typically 20 to 30% too narrow, by our tests."], "caution": "Some of these results are doubtful; see the notes after them.", "values": {"sites": {"Mg": {"Vzz_1e21_V_per_m2": -1.63, "asymmetry": 0.22, "Vzz_axis": "at 44° to its shortest bond (to O)", "isotope": "25Mg", "quadrupole_coupling_size_MHz": 7.84, "highest_NQR_line_MHz": 2.33}, "Hf": {"Vzz_1e21_V_per_m2": 17.6, "asymmetry": 0.21, "isotope": "177Hf", "quadrupole_coupling_size_MHz": 1433, "highest_NQR_line_MHz": 306}, "O1": {"Vzz_1e21_V_per_m2": -1.6, "asymmetry": 0.7, "isotope": "17O", "quadrupole_coupling_size_MHz": 0.989, "highest_NQR_line_MHz": 0.275}, "O2": {"Vzz_1e21_V_per_m2": 0.27, "asymmetry": 0.88, "isotope": "17O", "quadrupole_coupling_size_MHz": 0.164, "highest_NQR_line_MHz": 0.044}}}, "structure": {"cell": {"a": 5.463, "b": 7.788, "c": 5.299}, "sites": [["Mg", "4c", 0.0385, 0.25, 0.4973], ["Hf", "4a", 0, 0, 0], ["O", "4c", 0.4188, 0.25, 0.3683], ["O", "8d", 0.1745, 0.5705, 0.3308]], "relaxed_in": "r²SCAN", "starting_structure": "a guess, made by putting other elements into another crystal's structure, and relaxing or resizing it with learned potentials"}, "ground_state": {"method": "r²SCAN", "program": "dft", "energy_above_hull_meV_per_atom": 108, "magnetic_order": "none"}, "notes_on_the_results": {"notes": ["Where the asymmetry is near 1, Vzz's sign and axis say little.", "The remaining notes are on the crystal's structure and ground state.", "Another structure of this formula, one from Alexandria in space group R3c, lies 76 meV per atom below the crystal."]}, "run_times": {"this_property": ["r²SCAN single point with electric field gradients (20 atoms, 200 k-points): 24 s on 4 vCPUs (AMD EPYC)."]}}